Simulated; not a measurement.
{"formula": "CaGa2TeO6", "space_group": "C2/c", "property": "refractive index and optical absorption", "method": {"name": "r²SCAN by independent particles, moved to HSE06's gap, without excitons, local fields, phonons or spin–orbit coupling", "program": "dft", "known_error": "In our tests on 54 crystals with direct gaps over 1.2 eV, it missed the refractive index measured below the gap by 3% on average, while Abbe numbers were about a quarter too high, and absorption near the edge was often only half the measured."}, "notes": ["Local fields, which are strong in a molecule or a molecular ion, would lower the index most along its bonds, and can halve the birefringence. If p, d or f levels of Te form a band edge, spin–orbit coupling mixes them, which can shrink the spread between polarisations.", "Coordinates of k are in the reciprocal axes of the conventional cell.", "The remaining notes are on the crystal's structure and ground state.", "The gap in r²SCAN is typically 20 to 30% too narrow, by our tests."], "values": {"refractive_index_at_long_wavelengths": 1.93, "electronic_permittivity": 3.73, "refractive_index_at_589_nm": 1.98, "refractive_index_at_589_nm_by_polarisation": {"along b": 1.91, "nearly perpendicular to the bc plane": 1.98, "at 3° from c": 2.04}, "birefringence_at_long_wavelengths": 0.114, "birefringence_at_589_nm": 0.127, "abbe_number": 27, "onset_of_direct_absorption_at_1_per_μm_eV": 4.38, "onset_above_band_gap_eV": 0.02, "onset_of_direct_absorption_at_10_per_μm_eV": 4.5, "direct_absorption_at_589_nm_per_μm": 0, "efficiency_of_an_ideal_solar_cell_0.5_μm_thick_by_direct_absorption_percent": 0.0}, "structure": {"cell": {"a": 10.372, "b": 9.229, "c": 5.845, "beta": 105.66}, "sites": [["Ca", "4e", 0, 0.0985, 0.25], ["Ga", "8f", 0.208, 0.4092, 0.2448], ["Te", "4e", 0, 0.7189, 0.25], ["O", "8f", 0.1032, 0.1244, 0.6601], ["O", "8f", 0.1189, 0.2503, 0.09], ["O", "8f", 0.1766, 0.4393, 0.5343]], "relaxed_in": "r²SCAN", "starting_structure": "a calculated one from the Alexandria database"}, "ground_state": {"method": "r²SCAN", "program": "dft", "energy_above_hull_meV_per_atom": 84, "magnetic_order": "none"}, "notes_on_the_results": {"notes": ["Every transition is moved up by 0.87 eV, which makes the least direct gap 4.38 eV, as in HSE06. The band gap in HSE06 is 4.36 eV, and without phonons nothing is absorbed between the two.", "The transition across r²SCAN's least direct gap, at a point near k = (0, 0.92, 0), is allowed: its Kane energy 2|p|²/m is 1.14 eV, as a mean over polarisations. That is summed over the 2 transitions within about 0.03 eV of the lowest.", "Some polarisation reaches 1 per μm at 4.38 eV, and at 4.59 eV all of them do, a spread of 0.21 eV. The first polarisation lies at 7° from a and the last perpendicular to the ab plane, 81° apart.", "Up to 11 eV, the mean ε₂, smoothed by 0.1 eV, has peaks of 1.6 at 4.8 eV, 4.3 at 7.0 eV and 3.4 at 8.3 eV.", "The onsets share the error of HSE06's gap. In our tests on crystals other than halides to which it gave 4 to 6 eV, HSE06 missed 14 measured band gaps by 0.4 eV on average, nearly always too narrow, and 28 edges of absorption by as much, either way."]}, "run_times": {"this_property": ["HSE06 single point with band energies (20 atoms, 24 k-points, bands at 5 k-points): 18 s on 16 vCPUs (AMD EPYC).", "r²SCAN single point with independent-particle optics (20 atoms, 60 k-points, 30-point k-mesh for the optics, 157 bands, k·p interpolation between the k-points): 69 s on 4 vCPUs (AMD EPYC).", "r²SCAN single point with independent-particle optics (20 atoms, 60 k-points, 1 k-point for the optics, 45 empty bands): 24 s on 4 vCPUs (AMD EPYC).", "Together these used 11 vCPU-minutes."]}}